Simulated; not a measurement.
{"formula": "Cs2PaI6", "space_group": "Fm-3m", "property": "magnetic ordering temperature, exchange couplings and magnons", "method": {"name": "r²SCAN+rVV10 fit to collinear orders' energies, with a classical Monte Carlo", "program": "The DFT code and UppASD 6.0.2", "known_error": "Our tests had too few crystals with such spins to give its error."}, "notes": ["The couplings are from the energies of collinear orders, with the relaxed crystal held. 8 runs were made, in cells of up to 36 atoms. The k-meshes have 6 to 16 points.", "The Curie–Weiss temperature is much rougher than an ordering temperature, and can have the wrong sign where couplings compete.", "With the same couplings, quantum spins S would have mean-field and Curie–Weiss temperatures (S + 1)/S times as large as these classical ones.", "The remaining notes are on the crystal's structure and ground state.", "Few compounds of Pa have been made, so a missing competing phase is likelier than usual.", "A partly filled 5f shell has several states in r²SCAN, and a calculation can end in one that is up to 0.1 eV per atom above the lowest, with another gap and another ranking of the magnetic orders.", "r²SCAN puts the filled 5f levels of protactinium too high and the empty ones too low, so the real gap may be much wider than r²SCAN's, as it was by 1.5 to 2 eV in our tests of three dioxides.", "With spin–orbit coupling a gap in r²SCAN+rVV10 is usually too narrow, so it needn't be nearer the real one than the gap without.", "r²SCAN+rVV10 can choose the wrong magnetic order, or give one to a crystal that really has none."], "caution": "Some of these results are doubtful; see the notes after them.", "structure": {"cell": {"a": 11.871}, "sites": [["Cs", "8c", 0.25, 0.25, 0.25], ["Pa", "4a", 0, 0, 0], ["I", "24e", 0.2545, 0, 0]], "relaxed_in": "r²SCAN+rVV10", "starting_structure": "a calculated one from the Open Quantum Materials Database"}, "values": {"neel_temperature_K": null}, "ground_state": {"method": "r²SCAN+rVV10", "program": "dft", "energy_above_hull_meV_per_atom": 0, "magnetic_order": "antiferromagnetic"}, "notes_on_the_results": {"notes": ["Because of the f moments of Pa, none of the figures below is given as a value.", "They are fitted to E = −Σ J e·e over pairs of unit vectors, so a positive J favours parallel spins. There is 1 coupling, out to 8.4 Å, which takes in those of longer bonds. The fit misses the energies by 0.00 meV per spin, where those energies span 0.61 meV per spin. The spins are Pa 1.0 μB, by the orders' net moments. Spin–orbit coupling is left out, and the functional describes the f moments of Pa badly, so what follows may be far from the truth.", "The chief couplings in meV, each with the first atom's number of such neighbours and how their spins lie: Pa–Pa −0.08 (12 at 8.39 Å, 67% opposed).", "All of one atom's couplings add up to: Pa +0.31 meV. In such a sum each counts as positive where it favours this order. In the model, parallel spins lie 0.61 meV per spin above this order, with the structure held.", "In the model this order is stable against every small turn, so no spiral, canting or other order lies lower.", "In a classical Monte Carlo (UppASD) it orders at 0.39 K, against 1.2 K in mean field. In two directions or three the order has next to no stiffness against a slow twist, since its couplings are weak there, or cancel. The Monte Carlo's figure then rests on what little holds the order together, and on the shape of the sample that was simulated, so it isn't given as a value. Whether and where the real crystal orders would also depend on quantum fluctuations and on the anisotropy, which is left out. The Curie–Weiss temperature is −3.6 K for these classical spins.", "Magnons, by UppASD's linear spin-wave theory without anisotropy: their band is 1.2 meV wide, and long waves travel at 1.1 km/s in the fastest direction. The long waves' speed in the slowest direction couldn't be settled. But the long waves depend too much on distant couplings for that to be given as a value.", "The remaining notes are on the crystal's structure and ground state.", "The crystal's relaxation began in space group I4/mmm with 9 atoms in the primitive cell, and ended within 0.03 Å of the higher symmetry of space group Fm-3m.", "The ground state's moments on protactinium are the spins alone, without the orbital moments that spin–orbit coupling brings. The real moments on protactinium, and their order, may be quite different, or they may vanish.", "The spins lie 8.4 Å or more apart and hardly couple, so they would be paramagnetic at all but the lowest temperatures.", "The ground state's band edges weren't searched for again with spin–orbit coupling, so its gap with that may be too wide."]}, "run_times": {"this_property": ["r²SCAN+rVV10 single point, 2 runs (18 atoms, 16 k-points, spin-polarised): 35 to 43 s each on 4 vCPUs (Intel Xeon).", "r²SCAN+rVV10 single point, 6 runs (spin-polarised): from 14 s (18 atoms, 15 k-points) to 48 s (36 atoms, 6 k-points) on 16 vCPUs (Intel Xeon), summing to 3.1 min.", "UppASD, classical Heisenberg Monte Carlo temperature scan with the model's ground state and spin waves (2 spins and 12 couplings per cell, supercells of some thousands of spins): 18 s on 16 vCPUs (Intel Xeon).", "Together these used 59 vCPU-minutes."]}}